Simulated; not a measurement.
{"formula": "V2CoNi5", "space_group": "Pbam", "property": "relaxed structure and formation energy", "method": {"name": "r²SCAN", "program": "dft", "known_error": "On magnetic metals in our tests, it missed measured formation enthalpies by 0.08 eV per atom and volumes by 2% on average. Its competing phases and elements may have used any of our builds. Put on one zero, their energies agreed within 0.13 meV per atom in nine of ten, but about one magnetic run in fifty ended in another state."}, "notes": ["A learned potential took the relaxation's first steps, and DFT finished it. No distortion of lower symmetry was looked for, except any that an order of spins or orbitals brings, so the crystal may be unstable against one.", "The hull is built from a list of measured and predicted phases of these elements, in the same method. Most of those were relaxed by a learned potential and then loosely by DFT, which in a few left the potential's cell as it was.", "In our tests the cohesive energies of 22 transition metals missed by 0.4 eV per atom on average, and a compound carries its elements' errors in proportion.", "The states at the Fermi level are averaged over about 0.1 eV.", "A label such as Ni1 counts that element's sites, in the structure's order.", "The formation energy is relative to bcc V, ferromagnetic fcc Co (lower in r²SCAN than its usual form) and ferromagnetic fcc Ni.", "Our list of phases has no other structure of this formula, so none was compared.", "r²SCAN puts the magnetic metals Cr, Fe and Co too low in energy beside many of their compounds, so one that has been made can seem unstable, most of all where that element is among its competing phases. In our tests, the formation energies of CoSb, Co₂P, Zr₂Co, HfCo₂, FeGe, FeSi and Cr₃Si lay about 0.1 to 0.2 eV per atom above measured ones, but those of Pt's alloys with Cr or Fe (CrPt₃, FePt, FePt₃ and Fe₃Pt) lay about as far below.", "r²SCAN can give a metal moments that are too large, or that the real one lacks, and can choose the wrong order."], "structure": {"cell": {"a": 5.005, "b": 10.012, "c": 3.497}, "sites": [["V", "4g", 0.241, 0.1229, 0], ["Co", "2b", 0, 0, 0.5], ["Ni", "2d", 0, 0.5, 0.5], ["Ni", "4g", 0.2434, 0.3741, 0], ["Ni", "4h", 0.0095, 0.7501, 0.5]], "relaxed_in": "r²SCAN", "before_relaxation": {"source": "a calculated one from the Alexandria database", "space_group": "Pbam", "cell": {"a": 5.05, "b": 10.097, "c": 3.521}, "sites": [["V", "4g", 0.2353, 0.1211, 0], ["Co", "2b", 0, 0, 0.5], ["Ni", "2d", 0, 0.5, 0.5], ["Ni", "4g", 0.2403, 0.3737, 0], ["Ni", "4h", 0.0131, 0.7501, 0.5]]}}, "values": {"formation_energy_eV_per_atom": -0.147, "energy_above_hull_meV_per_atom": 52, "cohesive_energy_eV_per_atom": 4.81, "band_gap_eV": 0.0, "states_at_fermi_level_per_eV_per_atom": 0.87, "unenhanced_sommerfeld_coefficient_mJ_per_K2_per_mol_of_atoms": 2.06, "density_g_per_cm3": 8.61, "volume_Å3_per_atom": 10.95, "magnetic_order": "ferrimagnetic", "kind_of_order_is_decided_in_this_method": true, "net_moment_μB_per_formula_unit": 1.22, "dimensions_of_bonding": 3, "is_polar": false, "nearest_neighbours_Å": {"V–Co": 2.45, "Ni–Ni": 2.48}, "neighbours": {"V": "2 Co at 2.45 Å and 10 Ni (2 at 2.49, 6 at 2.50 and 2 at 2.51 Å) [cuboctahedron]", "Co": "4 V at 2.45 Å and 8 Ni (4 at 2.50 and 4 at 2.51 Å) [cuboctahedron]", "Ni1": "6 Ni (4 at 2.48 and 2 at 2.50 Å), 4 V at 2.50 Å and 2 Co at 2.50 Å [cuboctahedron]", "Ni2": "6 Ni (4 at 2.48 and 2 at 2.49 Å), 4 V (2 at 2.49 and 2 at 2.51 Å) and 2 Co at 2.51 Å [cuboctahedron]", "Ni3": "7 Ni (2 at 2.48, 2 at 2.49 and 3 at 2.50 Å), 4 V at 2.50 Å and 1 Co at 2.50 Å [cuboctahedron]"}, "shortest_distances_of_other_pairs_Å": {"V–V": 3.45, "Co–Co": 3.5}, "lowest_mixture_of_other_formulas": [{"formula": "VNi3", "space_group": "I4/mmm", "share_of_atoms": 0.833, "formation_energy_eV_per_atom": -0.223, "structure_is_from": "the Materials Project"}, {"formula": "VCo", "space_group": "Pm-3m", "share_of_atoms": 0.083, "formation_energy_eV_per_atom": -0.155, "structure_is_from": "the Materials Project"}, {"formula": "Co", "share_of_atoms": 0.083}], "energy_above_that_mixture_meV_per_atom": 52}, "run_times": {"relaxation_and_ground_state": ["The learned potential PET-OMat, first guess at the structure, which DFT may not use (16 atoms): 6 s on 4 vCPUs (Intel Xeon).", "r²SCAN single point, 2 runs (spin-polarised): 4.7 min (16 atoms, 60 k-points) and 7.3 min (32 atoms, 135 k-points, light settings) on 16 vCPUs (Intel Xeon).", "r²SCAN single point (16 atoms, 252 k-points, spin-polarised, light settings): 5.6 min on 32 vCPUs (Intel Xeon).", "r²SCAN relaxation (16 atoms, 216 k-points, spin-polarised, 5 steps): 53 s on 16 vCPUs (Intel Xeon).", "r²SCAN single point (16 atoms, 252 k-points, light settings): 25 s on 4 vCPUs (Intel Xeon).", "r²SCAN single point, 27 runs (spin-polarised): from 16 s (16 atoms, 270 k-points, light settings) to 4.3 min (32 atoms, 120 k-points, light settings) on 16 vCPUs (Intel Xeon), summing to 35 min.", "r²SCAN single point with band energies (16 atoms, 512 k-points, bands at 246 k-points, spin-polarised): 2.0 min on 16 vCPUs (Intel Xeon).", "Together these used 16 vCPU-hours."]}}